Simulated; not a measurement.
{"formula": "SrLa2Ga6", "space_group": "P6/mmm", "property": "orbital make-up of the electronic states", "method": {"name": "r²SCAN, with Löwdin's projections of the states", "program": "our DFT code", "known_error": "In our tests on 61 crystals, our DFT code and VASP agreed within 0.05 eV on a centre and 1 point on a share nine times in ten, but another choice of orbitals often changes a share by 10 to 60% of itself, and typically moves a centre by 0.1 eV, or by 0.3 for an early metal's d and 0.7 for a metal's p."}, "notes": ["Our DFT code projects the states on free atoms' orbitals, made orthogonal by Löwdin's method, and our own script averages over energy, so counts and shares are approximate.", "A shell's centre is the mean energy of the middle 80% of its filled states, over all its element's atoms, and its marks are the means around their 10% and 90% points. Its count includes its share of the bonds, so a formally empty shell has one too.", "Energies are from the Fermi level, and states are counted down to −12 eV, or −17 for La 5d, Ga 4s and Ga 4p. A shell may have gaps between its marks, so its centre is a mean and needn't be a level. Weight in a distant band can pull a mark far out, and the centre too.", "Densities of states are of both spins, and are converged to about 5%, except beside narrow peaks and in dips. Those at the Fermi level are averaged over about 0.1 eV, so beside a steep edge they take in its tail.", "The rest of the states lies in shells that aren't named, such as most elements' outer s, or in no orbital, as between the atoms. Most metals' empty p shells aren't projected on, so their neighbours' counts and shares take in part of that weight.", "The empty d shell of Sr is projected on for the shares, and not for the counts.", "The d shells of Sr and La are wide enough to take in part of the neighbours' states, so their weight in the filled states and at the Fermi level can be too high.", "The f shell of La is empty in the free atom, so its count is mixed in from other states, and its weight in the filled states and at the Fermi level depends much on the projection."], "values": {"filled_shells": {"La 5d": {"electrons_per_atom": 2.0, "centre_eV": -1.74, "lower_mark_eV": -6.6, "upper_mark_eV": -0.2}, "La 4f": {"electrons_per_atom": 0.1, "centre_eV": -1.45, "lower_mark_eV": -4.8, "upper_mark_eV": -0.2}, "Ga 4s": {"electrons_per_atom": 1.0, "centre_eV": -6.6, "lower_mark_eV": -8.6, "upper_mark_eV": -3.2}, "Ga 4p": {"electrons_per_atom": 2.3, "centre_eV": -2.21, "lower_mark_eV": -6.5, "upper_mark_eV": -0.5}}, "states_at_the_fermi_level_per_eV_per_atom": 0.47, "mean_states_per_eV_per_atom_in_ranges_from_the_fermi_level": {"−1.5 to 0 eV": 0.69, "−0.3 to 0 eV": 0.49, "0 to 0.3 eV": 0.4, "0 to 1.5 eV": 0.35}, "shares_at_the_fermi_level_percent": {"La 5d": 43, "Ga 4p": 38, "Sr 4d": 12, "La 4f": 3, "Ga 4s": 2, "the rest": 2}, "states_at_the_fermi_level_per_eV_per_atom_of_its_element": {"Sr 4d": 0.5, "La 5d": 0.9, "La 4f": 0.065, "Ga 4s": 0.014, "Ga 4p": 0.27}}, "structure": {"cell": {"a": 7.459, "c": 4.555}, "sites": [["Sr", "1a", 0, 0, 0], ["La", "2c", "1/3", "2/3", 0], ["Ga", "6k", 0.3353, 0, 0.5]], "relaxed_in": "r²SCAN", "starting_structure": "a calculated one from the Alexandria database"}, "ground_state": {"method": "r²SCAN", "program": "our DFT code", "energy_above_hull_meV_per_atom": 10, "magnetic_order": "none"}, "notes_on_the_results": {"notes": ["Within 1.5 eV of the Fermi level the density of states, per eV and atom and averaged over about 0.1 eV, is highest (1.13) at −0.80 eV. It stays above half of that from −1.28 to −0.43 eV. Within 1.5 eV of the Fermi level it is lowest (0.22) at +1.15 eV."]}, "run_times": {"this_property": ["Our DFT code, r²SCAN single point with density of states, 2 runs (9 atoms, 288 k-points, 1,500-point k-mesh for the density of states): 15 s each on 16 vCPUs (AMD EPYC).", "Of these, the runs added for the analysis of the shells (methods run: r²SCAN) used 4.0 vCPU-minutes.", "Of these, the runs added for the analysis of the Fermi level (methods run: r²SCAN) used 4.0 vCPU-minutes.", "A calculation may also rest on runs that weren't added for it."]}}